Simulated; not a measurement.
{"film": "amorphous Na₂Si₂O₅", "guest": "Ta", "method": "Plane-wave PAW DFT in our DFT code, at Γ, in fixed periodic cells with one added atom of the guest. Many starts were proposed by a learned potential, and r²SCAN found every structure here, with a cutoff of 330 eV, coarse grids and a held total spin. Energies are single points at those structures, with a free spin and the program's search for lower electronic states, in r²SCAN, r²SCAN+rVV10 and PBEsol at 570 eV, and in HSE06 and DD-PBE0 at 510 eV. (The cutoffs are smooth, and the program's warnings quote their upper ends, 10% higher.) Another method may prefer another site, spin or path than r²SCAN's. DD-PBE0 is PBE0 with 1/ε∞ of exact exchange, here 0.44. A full shell with a wide gap was tested for a magnetic state only in r²SCAN. There is no spin–orbit coupling, and no thermal or zero-point term. A cell's highest filled and lowest empty Kohn–Sham levels are given where they lie at the guest, shifted for its images, which can put them outside the gap.", "cells": "The film is modelled by 6 periodic cells, with no surface, which were chosen from 8 for a low energy, a wide gap and few dangling bonds. First the learned potential PET-MAD-S 1.6 quenched them from the melt at a median rate of about 70 K/ps, with springs to keep hot anions from pairing. r²SCAN, in an earlier build of our DFT code, then aged each by keeping whichever of over 100 local disturbances lowered it, and r²SCAN+rVV10 relaxed it to zero stress. This record uses 2 of them.", "check_against_measurements": "We found no measured energy of solution or charge level to check these against. Ten ions' bonds in silica, two silicate glasses and As₂Se₃ were a mean of 3.7% from those in X-ray absorption, and mostly too long, which missed our mark of 3%. The measured ions have compensating charges nearby, which these lack, and six are in a glass of another composition.", "known_errors": "Cells scatter by a median 0.14 eV, and in 10 trials another seed's first search moved the stablest energy by a mean of 0.15 eV (each about 6% of a typical one), and at worst by 0.65 eV. In cells four times as large, 9 energies at charge +1 moved by a mean of 0.02 eV (about 1%), 16 at +2 by 0.10 eV (2%), and 10 at higher charges by 0.25 eV (5%), and at worst by 0.53 eV. About a tenth of charged sites have a potential that is centred away from the guest, and can be further off. VASP's r²SCAN, at the same structures, differed from 21 energies of solution by a mean of 0.04 eV (1.5%). A search twice as hard found a site over 0.1 eV lower for 16 of 81 charges, and ended that much higher for 3. Real films have rarer and deeper sites, and other defects, than a few small cells do, and their density may differ.", "film_alone": {"atoms_in_a_cell": {"Na": 24, "O": 60, "Si": 24}, "density_g_per_cm3": 2.49, "r²SCAN_permittivity_at_Γ_as_a_median_of_three_cells": {"static": 5.92, "optical": 2.27}, "gap_at_Γ_eV": {"r²SCAN": 4.28, "r²SCAN+rVV10": 4.16, "PBEsol": 3.69, "HSE06": 5.36, "DD-PBE0": 8.0}}, "definitions": "An energy of solution is that of moving one atom from its own crystal (bcc Ta, relaxed in each semilocal method on a dense mesh), or from the vacuum, to the lowest site found in a cell. Any electrons go to or from the middle of that method's gap. A real contact sets another Fermi level, and each eV higher adds the charge × 1 eV, so a negative energy needn't mean that the metal dissolves. A charge is the whole cell's, and needn't be the guest's oxidation state. Its images are corrected by Kumagai and Oba's scheme. Charges from 0 to +3 were tried. A learned potential relaxed over 100 starts in a cell, in its voids and its bonds, and at each charge r²SCAN relaxed the lowest few and some others. In cell 1 r²SCAN also started from low sites found there for Ru, Ir and Ti. In cell 2 r²SCAN also started from low sites found there for Co, Zn and Tl. The guest replaces no atom, so a slow reaction with the film could end lower. A charge has values only if r²SCAN leaves no loose electron, hole or spin in the film in at least half of the cells, though the film's own bonds may take up or give a pair of electrons. A level under 0 or over the gap lies in a band. Two of the film's atoms count as bonded up to 0.33 Å over their covalent radii's sum, unless both are Si, Ge, B or P and they share two or more N, O or C neighbours. A bond is listed as broken or made only if their distance also changes by over 0.5 Å, and a metal's contacts with metals, Si or Ge aren't listed.", "stablest_charge_at_mid-gap": {"r²SCAN": "+3", "r²SCAN+rVV10": "+3", "PBEsol": "+3", "HSE06": "+3", "DD-PBE0": "+3"}, "its_mean_energy_of_solution_eV": {"from_its_crystal": {"r²SCAN": 0.32, "r²SCAN+rVV10": 0.1, "PBEsol": 0.58}, "from_the_free_atom": {"r²SCAN": -7.6, "r²SCAN+rVV10": -8.2, "PBEsol": -8.35, "HSE06": -8.09, "DD-PBE0": -8.98}}, "references'_moments_μB": {"the_free_atom": 3.0}, "mean_charge_levels_over_the_valence_edge_eV": {"r²SCAN": {"+3/+1": 2.44, "+1/0": 3.31}, "r²SCAN+rVV10": {"+3/+1": 2.42, "+1/0": 3.29}, "PBEsol": {"+3/+1": 1.95, "+1/0": 3.11}, "HSE06": {"+3/+1": 3.33, "+1/0": 4.15}, "DD-PBE0": {"+3/+1": 5.22, "+1/0": 5.73}}, "methods_agree_on": {"the_stablest_charge": true, "the_sign_from_its_crystal": true, "the_sign_from_the_free_atom": true}, "by_charge": {"0": {"mean_from_its_crystal_eV": {"r²SCAN": 2.08, "r²SCAN+rVV10": 1.98, "PBEsol": 2.04}, "mean_from_the_free_atom_eV": {"r²SCAN": -5.84, "r²SCAN+rVV10": -6.32, "PBEsol": -6.89, "HSE06": -5.32, "DD-PBE0": -4.82}, "r²SCAN_lowest_sites": {"cell 1": {"film's_bonds_changed": {"broken": {"Na–O": 20, "Si–O": 4}, "made": {"Na–O": 24, "Si–O": 2}}, "neighbours_Å": "O 2.03, O 2.07, O 2.09, O 2.10, Si 2.54, Si 2.77", "guest's_Bader_charge_e": 2.03, "cell's_moment_μB": 1.0, "guest's_Hirshfeld_moment_μB": 0.68, "highest_filled_level": {"over_the_film's_valence_edge_eV": 3.47, "share_on_the_guest": 0.56}}, "cell 2": {"film's_bonds_changed": {"broken": {"Na–O": 28, "Si–O": 3}, "made": {"Na–O": 27, "Si–O": 2}}, "neighbours_Å": "O 1.78, O 1.92, O 1.96, O 2.36, Si 2.61", "guest's_Bader_charge_e": 2.36, "cell's_moment_μB": 1.0, "guest's_Hirshfeld_moment_μB": 0.52, "highest_filled_level": {"over_the_film's_valence_edge_eV": 3.11, "share_on_the_guest": 0.4}, "atoms_within_3.6_Å_of_the_guest_xyz": "O -0.24 0.46 1.70; O -0.22 -1.91 -0.09; O 1.79 0.39 -0.69; O -0.18 0.13 -2.35; Si -2.02 1.58 -0.48; O 2.44 -0.76 1.29; Na 1.13 2.29 -1.74; Si 3.29 -0.11 -0.03; Na -2.24 -0.21 2.45; Na 1.85 -0.87 -2.71; Si -0.77 -3.27 -0.83; Si -1.54 0.58 -3.07"}}}, "+3": {"mean_from_its_crystal_eV": {"r²SCAN": 0.32, "r²SCAN+rVV10": 0.1, "PBEsol": 0.58}, "mean_from_the_free_atom_eV": {"r²SCAN": -7.6, "r²SCAN+rVV10": -8.2, "PBEsol": -8.35, "HSE06": -8.09, "DD-PBE0": -8.98}, "r²SCAN_lowest_sites": {"cell 1": {"charge_correction_in_that_eV": 2.28, "film's_bonds_changed": {"broken": {"Na–O": 22, "Si–O": 1}, "made": {"Na–O": 21, "Si–O": 1}}, "neighbours_Å": "O 1.95, O 1.95, O 1.97, O 2.00, Na 3.27", "guest's_Bader_charge_e": 2.01, "cell's_moment_μB": 0, "highest_filled_level": {"over_the_film's_valence_edge_eV": 0.48, "share_on_the_guest": 0.65}, "lowest_empty_level": {"over_the_film's_valence_edge_eV": 2.55, "share_on_the_guest": 0.68}}, "cell 2": {"charge_correction_in_that_eV": 2.22, "film's_bonds_changed": {"broken": {"Na–O": 31, "Si–O": 1}, "made": {"Na–O": 28, "Si–O": 1}}, "neighbours_Å": "O 1.92, O 1.95, O 1.95, O 1.97, Na 3.40", "guest's_Bader_charge_e": 1.99, "cell's_moment_μB": 0, "highest_filled_level": {"over_the_film's_valence_edge_eV": 0.29, "share_on_the_guest": 0.62}}}}}, "doubts": ["The cells are too small for a higher charge, which may be stabler."], "run_times": ["the guest's starting places, by geometry alone, 2 runs: 10 to 17 s each on 4 vCPUs (AMD EPYC 9755).", "relaxations with a learned potential, and not DFT, 16 runs (109 atoms): 8 to 50 s each on one shared H100.", "relaxations at each charge, in r²SCAN at the searches' cutoff, in our DFT code, 2 runs (109 atoms): 219 to 269 s each on one H100.", "relaxations at each charge, in r²SCAN at the searches' cutoff, in our DFT code, 10 runs (109 atoms): 415 to 3,267 s each on 4 vCPUs (AMD EPYC, AMD EPYC 9755, Intel Xeon).", "relaxations of the film with the guest taken out, in r²SCAN at the searches' cutoff, in our DFT code, 6 runs (108 atoms): 215 to 1,063 s each on 4 vCPUs (AMD EPYC, AMD EPYC 9755, Intel Xeon).", "single points in r²SCAN, with the search for lower states, in our DFT code, 6 runs (108 atoms): 111 to 211 s each on 8 vCPUs (AMD EPYC 9755).", "single points in r²SCAN, then r²SCAN+rVV10, then PBEsol, with the search for lower states, in our DFT code, 10 runs (108 to 109 atoms): 43 to 378 s each on 8 vCPUs (AMD EPYC, AMD EPYC 9755).", "single points in HSE06, then DD-PBE0, with the search for lower states, in our DFT code, 2 runs (108 atoms): 13 to 14 s each on one H200.", "single points in HSE06, then DD-PBE0, with the search for lower states, in our DFT code, 8 runs (109 atoms): 30 to 61 s each on one H100.", "the free atom in r²SCAN, in our DFT code (1 atoms): 185 s on 8 vCPUs (Intel Xeon).", "the free atom in r²SCAN+rVV10, in our DFT code (1 atoms): 312 s on 8 vCPUs (Intel Xeon).", "the free atom in PBEsol, in our DFT code (1 atoms): 91 s on 8 vCPUs (AMD EPYC).", "the free atom in HSE06, in our DFT code (1 atoms): 146 s on 8 vCPUs (AMD EPYC).", "the free atom in DD-PBE0, in our DFT code (1 atoms): 383 s on 8 vCPUs (AMD EPYC 9755).", "the guest's own crystal, relaxed in r²SCAN, in our DFT code (1 atoms): 25 s on 8 vCPUs (Intel Xeon).", "the guest's own crystal, relaxed in r²SCAN+rVV10, in our DFT code (1 atoms): 25 s on 8 vCPUs (Intel Xeon).", "the guest's own crystal, relaxed in PBEsol, in our DFT code (1 atoms): 19 s on 8 vCPUs (AMD EPYC)."]}